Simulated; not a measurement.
{"formula": "CdAl4Sb4S", "space_group": "R3m", "property": "Bader charges", "method": {"name": "r²SCAN+rVV10, with Bader's analysis of the density", "program": "our DFT code", "known_error": "In our tests on over 100 crystals, our DFT code's and VASP's mean charges of an element differed by 0.01 e in the median, and by about 0.3 e at most, in perchlorates, where our DFT code's match a calculation with all the electrons."}, "notes": ["Sites are numbered by element in the order of the structure's list, and are given only where an element's atoms differ by 0.05 e or more.", "A Bader charge is not an oxidation state: in a salt it's usually smaller, and in an alloy it also counts how the atoms share the space.", "Our own script averages the atoms' charges, and gives any maximum of the density on a bond between two like atoms of a non-metal or metalloid to those atoms.", "The values leave out spin–orbit coupling.", "The remaining notes are on the crystal's structure and ground state.", "Without spin–orbit coupling, a narrow gap in r²SCAN+rVV10 of a compound of Sb, Te, Hg or Tl can be too wide as well as too narrow.", "With spin–orbit coupling a gap in r²SCAN+rVV10 is usually too narrow, so it needn't be nearer the real one than the gap without."], "structure": {"cell": {"a": 4.325, "c": 52.529}, "sites": [["Cd", "3a", 0, 0, 0], ["Al", "3a", 0, 0, 0.1961], ["Al", "3a", 0, 0, 0.3936], ["Al", "3a", 0, 0, 0.5973], ["Al", "3a", 0, 0, 0.7948], ["Sb", "3a", 0, 0, 0.1452], ["Sb", "3a", 0, 0, 0.5465], ["Sb", "3a", 0, 0, 0.744], ["Sb", "3a", 0, 0, 0.9475], ["S", "3a", 0, 0, 0.3504]], "relaxed_in": "r²SCAN+rVV10", "starting_structure": "a calculated one, made by putting other elements into a structure from the Materials Project or the Crystallography Open Database and relaxing it with the learned potential PET-OMat"}, "values": {"mean_charges_e": {"Cd": 0.75, "Al": 1.86, "Sb": -1.75, "S": -1.21}, "charges_of_unlike_sites_e": {"Al1": 1.82, "Al2": 1.97, "Al3": 1.83, "Al4": 1.82, "Sb1": -1.82, "Sb2": -1.82, "Sb3": -1.85, "Sb4": -1.5}, "mean_basin_volumes_Å3": {"Cd": 23.6, "Al": 9.5, "Sb": 47.5, "S": 31.9}}, "ground_state": {"method": "r²SCAN+rVV10", "program": "our DFT code", "energy_above_hull_meV_per_atom": 17, "magnetic_order": "none"}, "run_times": {"this_property": ["Our DFT code, r²SCAN+rVV10 single point with Bader charges (10 atoms, 169 k-points): 36 s on 4 vCPUs (AMD EPYC)."]}}